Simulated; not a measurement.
{"formula": "Tl2Ba2USe6", "space_group": "C2/m", "property": "electric field gradients and quadrupole couplings", "method": {"name": "r²SCAN+rVV10", "program": "dft", "known_error": "In our tests on 74 crystals, 83 quadrupole couplings of various elements lay typically 10% from the measured ones, and within 25% four times in five, though small ones can be far off."}, "notes": ["The gradients are for atoms at rest. Vzz is the tensor's principal value of largest size. A coupling is the size of eQVzz/h, for the isotope's tabulated quadrupole moment Q (Stone, IAEA, INDC(NDS)-0833, 2021). A site's number counts its element's sites in the structure's order. The gradients are calculated with harder PAW data than usual, which can change the gradients at elements other than U by about a tenth.", "Spin–orbit coupling is left out, which can move the gradients at and beside Tl and U. In our tests it moved some heavy elements' by next to nothing, and Bi's in Bi₂Se₃ by over half.", "The remaining notes are on the crystal's structure and ground state.", "Without spin–orbit coupling, a narrow gap in r²SCAN+rVV10 of a compound of Sb, Te, Hg or Tl can be too wide as well as too narrow.", "With spin–orbit coupling a gap in r²SCAN+rVV10 is usually too narrow, so it needn't be nearer the real one than the gap without."], "caution": "Some of these results are doubtful; see the notes after them.", "values": {"sites": {"Tl": {"Vzz_1e21_V_per_m2": -4.42, "asymmetry": 0.92}, "Ba": {"Vzz_1e21_V_per_m2": 6.0, "asymmetry": 0.24, "isotope": "137Ba", "quadrupole_coupling_size_MHz": 34.3, "highest_NQR_line_MHz": 17.3}, "U": {"Vzz_1e21_V_per_m2": 2.76, "asymmetry": 0.2, "Vzz_axis": "at 46° to its shortest bond (to Se)"}, "Se1": {"Vzz_1e21_V_per_m2": -4.6, "asymmetry": 0.08}, "Se2": {"Vzz_1e21_V_per_m2": -5.08, "asymmetry": 0.88}}}, "structure": {"cell": {"a": 7.994, "b": 13.384, "c": 7.593, "beta": 110.5}, "sites": [["Tl", "4g", 0, 0.1715, 0], ["Ba", "4h", 0, 0.336, 0.5], ["U", "2c", 0, 0, 0.5], ["Se", "4i", 0.199, 0, 0.2736], ["Se", "8j", 0.2145, 0.1416, 0.7164]], "relaxed_in": "r²SCAN+rVV10", "starting_structure": "a calculated one from the Alexandria database"}, "ground_state": {"method": "r²SCAN+rVV10", "program": "dft", "energy_above_hull_meV_per_atom": 81, "magnetic_order": "none"}, "notes_on_the_results": {"notes": ["Where the asymmetry is near 1, Vzz's sign and axis say little."]}, "run_times": {"this_property": ["r²SCAN+rVV10 single point with electric field gradients (11 atoms, 5×5×5 k-mesh, 800 eV cutoff): 74 s on 16 vCPUs (Intel Xeon)."]}}